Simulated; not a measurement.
{"formula": "BaHg(SeO4)2", "space_group": "R-3", "property": "band gap", "method": {"name": "HSE06, without phonons or spin–orbit coupling, but for the values that name the coupling", "program": "dft", "known_error": "In our tests on 150 semiconductors to which it gave 1 to 4 eV, HSE06 missed the measured gap by 0.3 eV on average, and was up to about 1 eV too narrow in ionic ones."}, "notes": ["HSE06's band edges were sought on its k-mesh, at points where the ground state's bands lie at or near their edges, and where its own levels pointed to a narrower gap. So a place that symmetry doesn't fix is usually taken from those bands, and is only rough.", "The change that spin–orbit coupling makes to the gap is from HSE06 made self-consistent with it.", "In our tests on 16 gaps under 4 eV, HSE06 with the coupling was 0.2 eV narrower than measured on average, and it can be 1 eV narrower in an ionic crystal.", "Coordinates of k are in the reciprocal axes of the conventional cell."], "structure": {"cell": {"a": 5.204, "c": 22.961}, "sites": [["Ba", "3a", 0, 0, 0], ["Hg", "3b", 0, 0, 0.5], ["Se", "6c", 0, 0, 0.2492], ["O", "6c", 0, 0, 0.3211], ["O", "18f", 0.018, 0.3765, 0.4386]], "relaxed_in": "r²SCAN", "starting_structure": "a calculated one from the Alexandria database"}, "values": {"band_gap_eV": 3.97, "gap_type": "indirect", "valence_top_at": "zone-boundary point k = (0.5, 0, 0.5)", "conduction_bottom_at": "Γ", "least_direct_gap_eV": 4.38, "least_direct_gap_at": "near k = (0, 0, 0.25)", "band_gap_with_spin_orbit_eV": 3.92, "least_direct_gap_with_spin_orbit_eV": 4.32}, "ground_state": {"method": "r²SCAN", "program": "dft", "energy_above_hull_meV_per_atom": 27, "band_gap_eV": 2.8, "band_gap_with_spin_orbit_eV": 2.75, "magnetic_order": "none"}, "run_times": {"this_property": ["HSE06 single point with band energies, 2 runs (12 atoms): 12 s (25 k-points, bands at 2 k-points) and 35 s (49 k-points, bands at 5 k-points) on 16 vCPUs (Intel Xeon).", "HSE06+SOC single point with band energies (12 atoms, 25 k-points, bands at 2 k-points): 91 s on 16 vCPUs (Intel Xeon).", "Together these used 37 vCPU-minutes."]}}